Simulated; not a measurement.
{"formula": "NaCa3(CO3)4", "space_group": "R32", "property": "magnetic ground state among collinear orders", "method": {"name": "r²SCAN", "program": "dft", "known_error": "On oxides and halides that come out as metals without a U in our tests, it told rightly whether a magnet has a net moment or is an antiferromagnet in 25 of 44, and gave moments to 32 of 38 that have no magnetic order. Its competing phases and elements may have used any of our builds. Put on one zero, their energies agreed within 0.13 meV per atom in nine of ten, but about one magnetic run in fifty ended in another state."}, "notes": ["The moments are spins alone, and a site's is that within a sphere whose radius is about 0.4 of its atom's shortest bond.", "A label such as O1 counts that element's sites, in the structure's order.", "Without a U, r²SCAN can turn an insulating oxide or halide with moments into a metal.", "r²SCAN can give a metal moments that are too large, or that the real one lacks, and can choose the wrong order."], "caution": "Some of these results are doubtful; see the notes after them.", "values": {"magnetic_order": "ferromagnetic", "kind_of_order_is_decided_in_this_method": false, "net_moment_μB_per_formula_unit": 1.0, "magnetisation_T": 0.045, "site_moments_μB": {"O1": 0.06, "O3": 0.07}, "spin_polarisation_at_fermi_level_percent": -100, "whole_band_gap_of_the_insulating_spin_eV": 5.82, "list_of_orders": [{"order": "parallel spins", "energy_meV_per_magnetic_atom": 0}, {"order": "no moments", "energy_meV_per_magnetic_atom": 10.8}]}, "structure": {"cell": {"a": 10.158, "c": 8.68}, "sites": [["Na", "3a", 0, 0, 0], ["Ca", "9d", 0.5302, 0, 0], ["C", "3b", 0, 0, 0.5], ["C", "9e", 0.4701, 0, 0.5], ["O", "9e", 0.5964, 0, 0.5], ["O", "9e", 0.8736, 0, 0.5], ["O", "18f", 0.0121, 0.2073, 0.8233]], "relaxed_in": "r²SCAN", "starting_structure": "a calculated one from the Alexandria database"}, "ground_state": {"method": "r²SCAN", "program": "dft", "energy_above_hull_meV_per_atom": 54}, "notes_on_the_results": {"notes": ["By their coarse meshes of k-points, the list's energies can be several meV off.", "The polarisation is averaged over about 0.1 eV, and is negative since it favours the minority spin.", "The magnetic order is undecided, since a rougher run with opposed spins, which are slight within the atomic spheres, ended near or below parallel spins and wasn't followed up. The values are for the lowest of the other states.", "No state is clearly lower than this one, of those found from seven collinear starts. The list's distances and energies, per magnetic atom, are from rougher runs with fewer k-points, on the structure relaxed from parallel spins. With the two compared states relaxed and with the full k-points, the best other state lies 10.8 meV per magnetic atom higher. One rougher run, whose opposed spins are slight within the atomic spheres, ended 2.0 meV per magnetic atom above parallel spins, and isn't counted among the other states. So parallel spins may lead by less or not at all. The atoms that count as magnetic here are 3/4 of the O.", "The ground state's Fermi level lies less than 0.1 eV below a gap of about 5.6 eV, with 1 hole between them for every 20 atoms. A functional without exact exchange, or a high symmetry, can spread out a carrier that the real crystal traps. It is a half-metal, with its gap in the majority spin."]}}